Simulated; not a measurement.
{"step": "RhH(PF3)2* → Rh(PF3)2* + H*", "face": "Rh(111)", "about": "Part of a network of reactions for the thermal atomic layer deposition of Rh on itself. The slab was cut from the crystal at rev-vdW-DF2's lattice (a = 3.811 Å), and is 6.6 Å thick, with its lowest 50% of atoms held. In rev-vdW-DF2's tests of this slab with Cl, CO and an adatom, a finer k-mesh than the energies' moved an energy of adsorption by up to 0.01 eV (0.6%), a wider cell (where the site was the same) by 0.04 eV (2.1%), and more held layers by 0.06 eV (3.0%), where the percentages are of those energies' mean size. The clean slab has no moment in rev-vdW-DF2, but r²SCAN+rVV10 has a magnetic state that is 3 meV an atom lower, which isn't used.", "method": "Plane-wave PAW DFT in our DFT code. rev-vdW-DF2 made the structures and vibrations, from starts that learned potentials proposed, and r²SCAN+rVV10, optB88-vdW and RPBE are single points on those structures. optB88-vdW is close kin to rev-vdW-DF2, so their agreement shows little, and RPBE has no dispersion, so it binds large fragments too weakly. A star marks what is adsorbed. Each fragment is alone in its cell on a clean face, where a film that grows is crowded and rough. Energies are electronic, with no zero-point energy unless they say so. The slab is Rh64, with its lowest 32 atoms held, in a cell of 1.01 nm² by 25 Å, with a dipole correction. Its k-mesh is 2×2 shifted for structures and 3×3 shifted for energies, which are extrapolated from a Gaussian smearing of 0.2 eV. Each energy had a search for lower electronic states. rev-vdW-DF2's also tested for a magnet, and the other methods have spin only where it found one. Wavenumbers are with the slab held still, so by the reduced mass the stretch of a bond to one of its atoms is too low, by up to about half where that atom is much the lighter. Reactants and products are each at their lowest found, and apart, from runs that aren't among those timed here. Atoms count as bonded within 1.22 times the sum of their covalent radii plus 0.1 Å, and hollows of different stacking aren't told apart.", "search": "The learned potential PET-MAD began 18 scans and 40 guesses with the bonds half made, and refined the lowest, which it also tried at 24 other places. Another learned potential climbed from 32 copies of the lowest tops. DFT tried 3 of the lowest paths, and a lower one may exist. Moves between sites and conformers are taken to be faster than the step. One calculator jumped between all these structures, which is the likely cause of any warning on its trajectory's energy.", "known_errors": ["Against 15 barriers of small molecules on Ru, Rh, Ir and NiAl, derived from measurements (three are those of functionals that match molecular beams, one of them RPBE), the mean absolute error was 0.41 eV (46% of the mean size) in rev-vdW-DF2, 0.50 (55%) in r²SCAN+rVV10, 0.35 (39%) in optB88-vdW and 0.16 (18%) in RPBE. On average rev-vdW-DF2 put the 7 from the gas 0.56 eV (77%) too low, the 5 splittings on the surface 0.29 eV (31%) too low and the 3 recombinations 0.28 eV (22%) too high. In rev-vdW-DF2, 29 differences between them of over 0.2 eV (0.87 on average) were 58% off, and 86% had the right sign. So rev-vdW-DF2 missed our pass mark (0.2 eV and 25%, with differences under 50% off and 85% right in sign). RPBE met it. Trends between faces are barely tested. No measured case had a halogen, a precursor or a large ligand, or was on Mo or a silicide.", "In all 26 whole reactions that were checked against tabulated enthalpies (of metal halides, carbonyls and RuO₄), all four methods put the way from the gaseous precursor to the film too far uphill, by a mean 1.6 to 1.9 eV a molecule (47% to 57% of the mean size). Their spread doesn't show this error, and how it's shared among the steps is unknown.", "A random 162 steps were searched again on PET-MAD alone, about three times as hard and from another seed. In rev-vdW-DF2 its top was over 0.1 eV lower (about 14% of a typical barrier) in 24, and that much higher in 11. Only 10 of the lower ones were converged saddles that lead to the products, and those were at most 0.5 eV lower.", "As a test of the program alone, VASP made r²SCAN+rVV10 single points on the same structures for 1099 steps of smaller fragments without spin. Its barriers differed from our DFT code's by a mean 0.004 eV (0.6% of their mean size), and by at most 0.03."], "outcome": "The top is a saddle that was converged on DFT's forces, with a negative curvature along its mode. DFT relaxations from its two sides gave the structures before and after it. Those could stop at 0.05 eV/Å, so either may be a shelf and no true minimum.", "top_above_the_reactants_eV": {"rev-vdW-DF2": 0.13, "r²SCAN+rVV10": 0.25, "optB88-vdW": 0.15, "RPBE": -0.01, "range": "0.26 eV, 193% of their mean size (0.12 eV without RPBE)"}, "reaction_energy_eV": {"rev-vdW-DF2": 0.05, "r²SCAN+rVV10": 0.16, "optB88-vdW": 0.06, "RPBE": -0.09, "range": "0.25 eV, of values near zero (0.11 eV without RPBE)", "signs": "differ, but only by RPBE's"}, "rates": {"about": "By transition-state theory, at kT/h over the highest in free energy of the top and the two sides, with no tunnelling, diffusion or count of equivalent paths. Where two fragments meet, a constant is per site, and is to be multiplied by both coverages. The adsorbate's atoms vibrate harmonically on a rigid slab, with imaginary modes and those under 50 cm⁻¹ raised to that, which understates the entropy of what is loosely bound.", "°C": [200, 300, 400], "forward": {"rev-vdW-DF2_zero_point_change_to_the_top_eV": -0.04, "rev-vdW-DF2_prefactor_over_the_top_at_300_°C_per_s": "7.2e+12", "log10_rate_constant_per_s": {"rev-vdW-DF2": [11.9, 12.1, 12.2], "r²SCAN+rVV10": [10.6, 11.1, 11.4], "optB88-vdW": [11.7, 11.9, 12.1], "RPBE": [13.0, 13.1, 13.1], "range": [2.4, 2.0, 1.7], "range_without_RPBE": [1.3, 1.0, 0.8]}}, "backward": {"rev-vdW-DF2_zero_point_change_to_the_top_eV": -0.03, "rev-vdW-DF2_prefactor_over_the_top_at_300_°C_per_s": "8.7e+12", "log10_rate_constant_per_s": {"rev-vdW-DF2": [12.4, 12.6, 12.7], "r²SCAN+rVV10": [12.3, 12.5, 12.6], "optB88-vdW": [12.4, 12.5, 12.6], "RPBE": [12.0, 12.3, 12.5], "range": [0.4, 0.3, 0.2], "range_without_RPBE": [0.1, 0.1, 0.1]}}}, "in_rev-vdW-DF2": {"apart": {"RhH(PF3)2*": "Rh to 3 Rh; P to 1 Rh; H to 1 Rh", "Rh(PF3)2*": "Rh to 3 Rh", "H*": "H to 3 Rh"}, "along_the_path": {"before": {"eV_against_the_top_on_the_structures_mesh": -0.02, "parting_Rh1–H10_Å": 2.0, "bonded": "Rh to 3 Rh; H to 2 Rh"}, "top": {"eV_against_the_top_on_the_structures_mesh": 0.0, "parting_Rh1–H10_Å": 2.36, "bonded": "Rh to 3 Rh; H to 2 Rh"}, "after": {"eV_against_the_top_on_the_structures_mesh": -0.02, "parting_Rh1–H10_Å": 2.78, "bonded": "Rh to 3 Rh; H to 3 Rh"}}, "at_the_top": {"bonds_to_the_slab_Å": {"Rh1–Rh(s)": [2.58, 2.58, 2.71], "H10–Rh(s)": [1.76, 1.83]}, "own_bonds_Å": {"Rh1–P3": 2.18, "F2–P3": 1.58, "P3–F4": 1.58, "P3–F5": 1.58, "Rh1–P7": 2.17, "F6–P7": 1.58, "P7–F8": 1.58, "P7–F9": 1.58}, "bader_charge_e": -0.15, "bader_charges_e": {"Rh1": -0.09, "F2": -0.79, "P3": 2.43, "F4": -0.8, "F5": -0.8, "F6": -0.79, "P7": 2.42, "F8": -0.81, "F9": -0.8}, "work_function_eV": {"clean": 5.43, "with_it": 5.64}, "d_band_centre_of_the_bonded_atoms_when_clean_eV": -1.77, "largest_move_of_a_slab_atom_Å": 0.06, "wavenumbers_cm-1": "322i 20 22 26 28 36 66 70 75 130 172 178 194 213 266 285 339 346 348 359 480 498 782 783 800 808 813 822 861 1215", "structure_Å": "Rh1 0.00 0.00 2.11; F2 -0.06 -1.59 4.98; P3 -0.33 -1.70 3.43; F4 0.48 -3.03 3.18; F5 -1.77 -2.34 3.51; F6 1.34 0.99 4.91; P7 1.29 1.22 3.36; F8 2.85 1.20 3.10; F9 1.10 2.79 3.39; H10 -2.16 0.03 1.15; Rh(s) -1.21 -0.95 0.03; Rh(s) 1.52 -0.90 0.04; Rh(s) 0.18 1.49 0.01; Rh(s) -2.54 1.46 0.06"}}, "notes_on_the_results": {"doubts": ["RhH(PF3)2* has a ligand that touches its Rh only by another atom than the usual P, which is 3.41 Å away."]}, "run_times": ["a search for a fragment's poses with the learned potential PET-MAD (74 atoms): 1,118 s on 16 vCPUs (AMD EPYC).", "a search for a step's saddles with the learned potential PET-MAD (74 atoms): 874 s on 16 vCPUs (AMD EPYC).", "rev-vdW-DF2 search for a saddle and its ends in our DFT code, with the learned potential PET-MAD choosing the steps, 2 runs (74 atoms): 385 to 566 s each on 16 vCPUs (AMD EPYC).", "rev-vdW-DF2 relaxation of a slab in our DFT code (64 atoms): 27 s on 16 vCPUs (AMD EPYC).", "rev-vdW-DF2 single point on a slab in our DFT code, with a search for lower electronic states, 3 runs (64 to 74 atoms): 18 to 396 s each on 16 vCPUs (AMD EPYC).", "r²SCAN+rVV10 single point on a slab in our DFT code, with a search for lower electronic states, 2 runs (64 to 74 atoms): 101 to 185 s each on 16 vCPUs (AMD EPYC).", "optB88-vdW single point on a slab in our DFT code, with a search for lower electronic states, 2 runs (64 to 74 atoms): 40 to 60 s each on 16 vCPUs (AMD EPYC).", "RPBE single point on a slab in our DFT code, with a search for lower electronic states, 2 runs (64 to 74 atoms): 29 to 63 s each on 16 vCPUs (AMD EPYC).", "searches for saddles and their ends with a learned potential, and not DFT (74 atoms): 19 s on one shared H100.", "rev-vdW-DF2 force constants of an adsorbate by finite differences in our DFT code, 2 runs (74 atoms): 490 to 728 s each on 16 vCPUs (AMD EPYC)."]}